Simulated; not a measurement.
{"formula": "Li2WO3(TeO3)", "space_group": "P2_1/c", "property": "relaxed structure and ground state", "method": {"name": "r²SCAN0", "program": "dft", "in_general": "The crystal is relaxed with density functional theory in a plane-wave PAW code, using r²SCAN0, a hybrid of r²SCAN with a quarter of exact exchange, with spin. DFT starts from a learned potential's guess (PET-MAD or PET-OMat) where that lies near the starting structure, and from the starting structure too where the guess goes far. A few collinear magnetic orders are tried wherever a moment survives, and the relaxation keeps the starting symmetry unless such an order lowers it. All this is at 0 K, for perfectly ordered crystals, without zero-point energy, spin–orbit coupling, a Hubbard U or long-range dispersion forces. Here r²SCAN relaxes each crystal first and searches its magnetic orders. r²SCAN0 then relaxes it again on a coarser k-mesh, and its energy is corrected to the usual mesh by the change that r²SCAN shows between the two. In HSE06, where we tested it, that leaves an error of about 2 meV per atom in an insulator, and up to 20 in a metal. Where both functionals give a crystal no moments and a gap of over 0.15 eV, and r²SCAN shows that the coarser mesh displaces its structure, that is corrected in the same way."}, "structure": {"cell": {"a": 5.363, "b": 12.899, "c": 8.45, "beta": 124.82}, "sites": [["Li", "4e", 0.0415, 0.0669, 0.2391], ["Li", "4e", 0.2615, 0.1442, 0.0194], ["W", "4e", 0.4754, 0.0927, 0.7565], ["Te", "4e", 0.1797, 0.7039, 0.932], ["O", "4e", 0.1612, 0.0569, 0.765], ["O", "4e", 0.194, 0.6921, 0.7118], ["O", "4e", 0.2201, 0.248, 0.6909], ["O", "4e", 0.3063, 0.0205, 0.1632], ["O", "4e", 0.3114, 0.0928, 0.5088], ["O", "4e", 0.3283, 0.6579, 0.4689]], "relaxed_in": "r²SCAN0", "starting_structure": "a measured one from the Crystallography Open Database", "before_relaxation": {"space_group": "P2_1/c", "cell": {"a": 5.395, "b": 12.944, "c": 8.527, "beta": 124.87}, "sites": [["Li", "4e", 0.043, 0.068, 0.2361], ["Li", "4e", 0.265, 0.146, 0.0212], ["W", "4e", 0.4721, 0.0929, 0.7549], ["Te", "4e", 0.1828, 0.7042, 0.9321], ["O", "4e", 0.1566, 0.0557, 0.7604], ["O", "4e", 0.1961, 0.6929, 0.7114], ["O", "4e", 0.2197, 0.2482, 0.6932], ["O", "4e", 0.3086, 0.0201, 0.1636], ["O", "4e", 0.3123, 0.0929, 0.5081], ["O", "4e", 0.331, 0.6574, 0.4691]]}}, "values": {"volume_Å3_per_atom": 12.0, "density_g_per_cm3": 5.83, "formation_energy_eV_per_atom": -1.967, "band_gap_eV": 6.03, "least_direct_gap_eV": 6.04, "magnetic_order": "none"}, "measured": ["Measured at 293 K: a = 5.395 Å, b = 12.944 Å, c = 8.527 Å and β = 124.87° (Nguyen and Halasyamani, Inorganic Chemistry, 2012; COD 4330276). The relaxed volume is 1.8% smaller. In the measured cell, the relaxed fractional coordinates put every atom within 0.04 Å of its measured place."], "notes_on_the_results": {"notes": ["Relaxed Li₂WO₃(TeO₃): space group P2_1/c, 40 atoms in the primitive cell, 12.00 Å³ per atom, 5.83 g/cm³", "Neighbours: Li1 has 5 O (4 at 1.91 to 2.10 and 1 at 2.69 Å) [1 more O at 3.01 Å]. Li2 has 5 O at 1.94 to 2.20 Å. W has 6 O (3 at 1.75 to 1.79 and 3 at 2.08 to 2.31 Å) [WO₆ octahedron, uneven bonds, angles 76 to 103°]. Te has 3 O (1 at 1.86, 1 at 1.90 and 1 at 1.91 Å) [TeO₃ trigonal pyramid]. O1 has 1 W at 1.79 Å and 2 Li at 1.92 and 2.20 Å. O2 has 1 Te at 1.91 Å, 1 W at 2.08 Å and 1 Li at 2.17 Å. O3 has 1 Te at 1.86 Å, 2 Li at 2.11 and 2.69 Å and 1 W at 2.31 Å. O4 has 1 W at 1.75 Å and 2 Li at 1.94 and 1.96 Å. O5 has 1 W at 1.75 Å and 1 Li at 1.91 Å. O6 has 1 Te at 1.90 Å, 1 W at 2.10 Å and 2 Li at 2.10 and 2.15 Å. The shortest Li–Li distance is 2.89 Å and Li–W 3.10 Å.", "Formation energy: −1.967 eV per atom, from bcc Li (space group Im-3m), bcc W (space group Im-3m), trigonal Te (space group P3_121) and O₂ molecules.", "Magnetism: no moments.", "r²SCAN had relaxed the crystal to 12.21 Å³ per atom.", "Band gap (r²SCAN0): 6.03 eV, indirect, from Γ to a point near k = (0.02, 0.06, −0.41). The least direct gap is 6.04 eV, at Γ. On this structure r²SCAN's gap is 4.12 eV, and its least direct gap is 4.15 eV. Here k is in the reciprocal axes of the conventional cell."]}, "run_times": {"this_calculation": ["The learned potential PET-MAD, first guess at the structure, which DFT may not use (40 atoms): 13 s on 4 vCPUs (Intel Xeon).", "r²SCAN single point, 3 runs (40 atoms): from 11 s (80 k-points) to 65 s (20 k-points, spin-polarised) on 16 vCPUs, summing to 94 s.", "r²SCAN single point (40 atoms, 6 k-points): 11 s on 4 vCPUs (Intel Xeon).", "r²SCAN relaxation (40 atoms, 20 k-points, 9 steps): 73 s on 16 vCPUs (Intel Xeon).", "r²SCAN0 relaxation (40 atoms, 6 k-points, 8 steps): 2.2 min on 16 vCPUs (Intel Xeon).", "r²SCAN single point with band energies, 2 runs (40 atoms, 20 k-points): 9 s (bands at 22 k-points) and 37 s (bands at 80 k-points) on 16 vCPUs (AMD EPYC).", "r²SCAN0 single point with band energies (40 atoms, 12 k-points, bands at 3 k-points): 65 s on 16 vCPUs (Intel Xeon).", "Together these used 1.9 vCPU-hours."]}}